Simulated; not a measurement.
{"material": "amorphous SiO₂/largely crystalline HfO₂ with an oxide layer of 50% Mg and 50% Tm, at 3.6×10¹⁴ cations/cm²", "family": "thinner and thicker dipole layers between amorphous silica and largely crystalline hafnia", "design": {"dopant": "Mg", "codopant": "Tm", "share": 50, "cations": 4}, "added_cations_1e14_per_cm2": {"Mg": 1.81, "Tm": 1.81}, "method": "Learned potentials made this structure. NEP89 quenched the two films, and PET-MAD relaxed them, and then, with every mass set to 25 u, melted the middle of the stack at 5000 K, held it at 3200 K for 4.5 ps, cooled it to 1400 K in 9 ps and then to 100 K, and relaxed it. r²SCAN in our DFT code at 500 eV (PAW, Γ point, dipole correction) then relaxed it for up to 12 steps, towards 0.12 eV/Å. Atoms tagged 0 stayed where the potentials put them, and those tagged 2 moved as one body. The undoped stacks' and crystalline oxides' values were calculated beforehand in our DFT code, with the same PAW files. A threshold shift is the vacuum step of a blank, which is the same stack with a layer of HfO₂, less this stack's. The learned potential is poor for open 4f shells, so it melted Lu in place of Tm, and only the DFT relaxation tells the two apart. There Tm is trivalent, with its 4f electrons held in the core, so their levels are left out of the gap. The blank's layer has as many cations as this one. What HSE06 adds to the blank is taken from a blank with eight. No cell was tested for whether bonds still join the silica to the hafnia.", "check_against_measurements": "At this dose the method failed its check. With La, Al and Y, mean shifts from the blank were 0.165 V off, where predicting no shift gives 0.166, though the three came out in the measured order. From the stack with no layer, which wasn't the check's zero, they were 0.05 V off. The measured values were interpolated or scaled from other doses, and the other elements and quantities are unchecked at this one. Measured with Mg alone, in other stacks: −0.2 V (Ritzenthaler et al., ICICDT 2015) and −0.5 V (Sato et al., VLSI Symposium 2008), both at unknown doses. No measured shift was compared for Tm.", "limits": "There is no silicon channel, gate metal or fixed charge, and the layer was put at the interface by hand. The potentials have no explicit long-range electrostatics. PET-MAD's energies favour large dipoles more than r²SCAN's do, so it probably exaggerates differences between layers. The slab's free faces can set its gap. The melt's height is fixed by an assumed volume for each oxide, which the added thickness mostly repeats.", "note": "This is one small glass. Its step scatters from glass to glass by 0.6 to 1.2 V, depending on the layer, so only the mean of many is a prediction. A state's shares are as our DFT code divides it among the atoms, and another division would give other shares.", "caution": "Some of these results are doubtful; see the notes after them.", "zero_of_the_shifts": "The blank only adds HfO₂ to HfO₂, which should shift nothing, yet its vacuum step lies 0.21 ± 0.05 V from that of the stack with no layer, for an unknown cause. So the zero of these shifts is unsure by about that much, and those from the blank were mostly more negative than the measured ones.", "threshold_shift_of_all_cells_V": {"mean": -0.26, "standard_error": 0.084, "cells": 127, "mean_from_the_stack_with_no_layer": -0.047}, "r2SCAN": {"vacuum_step_hafnia_less_silica_eV": -2.15, "slab_gap_eV": 3.567, "highest_filled_state_shares": {"Si": 0.04, "O": 0.94, "Hf": 0.0, "Tm": 0.0, "Mg": 0.02}, "lowest_empty_state_shares": {"Si": 0.0, "O": 0.4, "Hf": 0.6, "Tm": 0.0, "Mg": 0.0}, "threshold_shift_V": 0.988, "largest_force_left_eV_per_angstrom": 0.462, "dopants": {"Mg": {"effective_coordination_number": 3.23, "oxygen_bond_angstrom": 1.963, "share_of_its_oxygens_on_Si": 0.71, "share_of_its_oxygens_on_Hf": 0.43}, "Tm": {"effective_coordination_number": 5.42, "oxygen_bond_angstrom": 2.28, "share_of_its_oxygens_on_Si": 0.55, "share_of_its_oxygens_on_Hf": 0.64}}, "Si_O_Si_bridges": 40, "oxygens_on_one_Si": 16, "O_O_bonds": 0}, "structure_from_the_learned_potentials": {"cell_angstrom": [10.5, 10.5, 28.0], "elements": "Si Si O O Si O O Si O Si Si Si O O O O Si Si O O O O Si O O O O O Si O Si O O O O O Si O Si O Si O O O O O O O O O Si O Si Si Si Si O Si O O O O O Si Si O O O O O O Si O Hf O Hf O O O O O O O O O Hf O Hf Hf O O O O O O Hf Hf O Hf Hf O O O O O O Hf Hf O Hf Hf Hf O O Hf O Hf O O Hf O Hf O O Hf Hf O Hf O O O O O O Hf O O O O Hf O Hf O O O O Tm O O Mg O Mg Tm", "tags": "011000010001101000101101010110100101011010111000000101110001111011010101222121111121211212211212111121122221112122212222222212112221112211221111111111111", "positions_angstrom": [[4.136, 7.156, 6.591], [5.924, 9.402, 15.91], [7.755, 2.948, 11.566], [8.192, 3.64, 8.909], [0.783, 10.255, 6.243], [3.46, 0.611, 9.275], [5.888, 6.121, 8.81], [1.87, 5.918, 11.559], [10.328, 5.417, 8.188], [1.398, 2.364, 6.737], [1.23, 7.497, 6.162], [5.877, 7.755, 11.994], [9.754, 9.263, 12.095], [1.045, 3.868, 6.313], [2.909, 2.656, 10.628], [9.166, 0.664, 9.108], [3.33, 0.616, 7.668], [4.938, 7.411, 9.206], [3.548, 4.699, 14.074], [4.761, 0.127, 7.128], [4.211, 0.897, 13.947], [5.807, 6.536, 13.103], [5.347, 4.935, 7.788], [3.166, 0.101, 11.78], [4.253, 4.158, 8.697], [6.556, 5.643, 16.477], [7.31, 9.97, 7.344], [1.258, 6.438, 10.157], [9.059, 8.016, 11.335], [4.71, 5.647, 6.472], [8.682, 3.573, 10.412], [0.608, 2.029, 8.118], [0.932, 1.259, 5.608], [1.082, 0.718, 10.415], [3.703, 7.352, 8.15], [3.185, 5.142, 11.084], [5.804, 9.42, 7.412], [6.509, 3.151, 13.913], [9.216, 4.094, 17.943], [8.168, 1.87, 6.963], [10.494, 1.507, 9.513], [9.794, 10.191, 6.839], [4.611, 10.248, 16.396], [5.285, 3.75, 11.176], [0.783, 4.915, 12.328], [0.265, 6.257, 5.719], [1.03, 7.616, 7.792], [5.348, 8.243, 6.344], [2.071, 10.156, 7.261], [5.714, 8.797, 8.916], [7.937, 3.423, 7.336], [10.067, 2.727, 10.462], [8.584, 0.428, 7.586], [2.68, 1.059, 10.588], [3.971, 3.898, 10.334], [9.71, 5.276, 12.352], [6.418, 3.913, 7.159], [10.377, 4.962, 6.626], [2.784, 7.264, 5.734], [4.808, 7.385, 10.809], [9.636, 6.908, 12.505], [9.044, 5.072, 10.893], [10.484, 3.855, 18.972], [0.256, 6.779, 8.957], [4.014, 10.039, 13.045], [7.427, 7.96, 11.467], [2.973, 2.084, 7.038], [9.572, 7.641, 9.806], [0.846, 8.879, 5.392], [7.744, 3.927, 18.693], [8.918, 4.305, 6.381], [7.999, 3.028, 13.183], [3.643, 0.348, 22.544], [10.262, 7.346, 21.08], [6.129, 2.097, 20.78], [3.199, 5.61, 18.468], [6.126, 5.596, 20.788], [9.648, 7.513, 15.186], [6.172, 2.19, 17.072], [3.922, 2.343, 16.028], [5.486, 8.015, 15.194], [2.591, 0.731, 17.946], [0.877, 9.094, 20.788], [6.695, 0.014, 14.987], [0.875, 5.597, 20.794], [5.713, 1.702, 15.155], [0.84, 10.124, 14.207], [2.35, 2.097, 22.172], [4.156, 2.109, 18.092], [8.891, 3.845, 22.549], [8.852, 2.102, 20.585], [8.78, 4.51, 13.447], [7.204, 8.722, 16.743], [3.605, 2.103, 20.588], [5.332, 0.767, 19.027], [10.262, 3.846, 21.077], [0.815, 2.158, 17.871], [8.847, 1.802, 13.66], [2.594, 0.238, 15.63], [7.145, 1.88, 18.79], [6.127, 9.095, 20.785], [2.089, 7.153, 12.59], [5.0, 3.922, 18.927], [3.603, 9.094, 20.592], [3.64, 3.846, 22.547], [8.849, 5.595, 20.592], [2.348, 5.595, 22.177], [1.552, 9.335, 18.506], [7.397, 7.23, 19.062], [8.305, 8.823, 18.475], [2.348, 9.095, 22.176], [0.668, 8.18, 13.831], [8.891, 0.349, 22.539], [8.89, 7.346, 22.55], [7.598, 9.094, 22.173], [4.797, 6.765, 18.801], [10.266, 0.346, 21.072], [6.45, 3.845, 22.598], [3.6, 5.595, 20.59], [7.599, 2.097, 22.169], [3.64, 7.345, 22.545], [5.015, 0.347, 21.074], [6.452, 0.348, 22.598], [1.2, 3.844, 22.604], [6.48, 5.633, 18.403], [7.597, 5.595, 22.175], [1.881, 7.092, 18.283], [2.608, 3.955, 15.688], [1.202, 0.347, 22.598], [1.2, 7.348, 22.608], [6.449, 7.347, 22.601], [3.622, 5.514, 16.528], [8.053, 0.259, 18.54], [3.17, 9.13, 14.102], [5.012, 3.846, 21.073], [8.852, 9.092, 20.59], [2.513, 3.481, 18.038], [10.193, 8.227, 18.241], [0.878, 2.098, 20.785], [5.012, 7.344, 21.074], [1.425, 1.967, 15.927], [0.355, 6.698, 16.7], [1.626, 9.309, 16.601], [9.407, 2.662, 17.181], [0.28, 0.375, 18.912], [9.192, 5.585, 17.317], [3.72, 6.873, 14.599], [0.945, 4.837, 16.279], [5.323, 9.196, 12.556], [5.171, 4.521, 12.906], [1.683, 7.127, 15.186], [9.96, 0.425, 13.114], [7.414, 6.955, 15.248]]}, "structure_after_r2SCAN": {"cell_angstrom": [10.5, 10.5, 28.0], "elements": "Si Si O O Si O O Si O Si Si Si O O O O Si Si O O O O Si O O O O O Si O Si O O O O O Si O Si O Si O O O O O O O O O Si O Si Si Si Si O Si O O O O O Si Si O O O O O O Si O Hf O Hf O O O O O O O O O Hf O Hf Hf O O O O O O Hf Hf O Hf Hf O O O O O O Hf Hf O Hf Hf Hf O O Hf O Hf O O Hf O Hf O O Hf Hf O Hf O O O O O O Hf O O O O Hf O Hf O O O O Tm O O Mg O Mg Tm", "tags": "011000010001101000101101010110100101011010111000000101110001111011010101222121111121211212211212111121122221112122212222222212112221112211221111111111111", "positions_angstrom": [[4.136, 7.156, 6.591], [6.934, 9.398, 15.481], [7.93, 3.125, 11.595], [8.192, 3.64, 8.909], [0.783, 10.255, 6.243], [3.46, 0.611, 9.275], [5.888, 6.121, 8.81], [2.009, 6.011, 11.447], [10.328, 5.417, 8.188], [1.398, 2.364, 6.737], [1.23, 7.497, 6.162], [6.013, 7.74, 11.834], [9.682, 9.452, 12.0], [1.045, 3.868, 6.313], [2.867, 2.665, 10.624], [9.166, 0.664, 9.108], [3.33, 0.616, 7.668], [4.938, 7.411, 9.206], [4.124, 4.649, 14.007], [4.761, 0.127, 7.128], [4.619, 0.876, 13.812], [5.934, 6.447, 12.838], [5.347, 4.935, 7.788], [3.31, 0.122, 11.757], [4.253, 4.158, 8.697], [7.045, 5.834, 16.102], [7.31, 9.97, 7.344], [1.374, 6.334, 10.015], [9.106, 8.142, 11.328], [4.71, 5.647, 6.472], [8.822, 3.651, 10.361], [0.608, 2.029, 8.118], [0.932, 1.259, 5.608], [1.109, 0.688, 10.431], [3.703, 7.352, 8.15], [3.308, 5.14, 11.106], [5.804, 9.42, 7.412], [6.889, 3.144, 13.878], [9.829, 4.177, 17.663], [8.168, 1.87, 6.963], [10.518, 1.476, 9.513], [9.794, 10.191, 6.839], [5.584, 10.147, 16.045], [5.338, 3.542, 11.049], [0.916, 5.134, 12.346], [0.265, 6.257, 5.719], [1.03, 7.616, 7.792], [5.348, 8.243, 6.344], [2.071, 10.156, 7.261], [5.714, 8.797, 8.916], [7.937, 3.423, 7.336], [10.158, 2.754, 10.409], [8.584, 0.428, 7.586], [2.699, 1.062, 10.588], [3.987, 3.852, 10.314], [9.842, 5.455, 12.288], [6.418, 3.913, 7.159], [10.377, 4.962, 6.626], [2.784, 7.264, 5.734], [4.785, 7.422, 10.792], [9.477, 7.009, 12.56], [9.25, 5.144, 10.821], [11.11, 3.982, 18.695], [0.256, 6.779, 8.957], [4.353, 10.067, 12.858], [7.491, 7.927, 11.198], [2.973, 2.084, 7.038], [9.707, 7.683, 9.849], [0.846, 8.879, 5.392], [8.371, 4.07, 18.423], [8.918, 4.305, 6.381], [8.376, 3.132, 13.164], [4.407, 0.39, 22.263], [11.027, 7.388, 20.799], [6.893, 2.139, 20.499], [3.84, 5.518, 18.318], [6.891, 5.638, 20.506], [10.631, 7.57, 15.072], [6.798, 2.238, 16.835], [4.46, 2.189, 15.905], [6.62, 8.045, 14.66], [3.304, 0.618, 17.696], [1.642, 9.136, 20.507], [7.566, 0.124, 14.606], [1.64, 5.639, 20.512], [6.271, 1.564, 14.995], [1.491, 10.366, 14.067], [3.114, 2.139, 21.891], [4.836, 2.098, 17.952], [9.656, 3.887, 22.268], [9.617, 2.144, 20.303], [8.986, 4.694, 13.465], [8.224, 8.771, 16.341], [4.37, 2.146, 20.307], [6.063, 0.781, 18.774], [11.027, 3.888, 20.796], [1.412, 2.182, 17.761], [9.418, 2.049, 13.585], [3.122, 0.348, 15.438], [7.919, 1.942, 18.45], [6.892, 9.137, 20.504], [2.166, 7.373, 12.305], [5.668, 3.971, 18.682], [4.368, 9.136, 20.31], [4.405, 3.888, 22.265], [9.614, 5.637, 20.311], [3.113, 5.637, 21.896], [2.311, 9.317, 18.264], [8.054, 7.273, 18.689], [9.07, 8.829, 18.2], [3.113, 9.137, 21.894], [1.729, 8.316, 13.97], [9.656, 0.391, 22.258], [9.654, 7.388, 22.269], [8.362, 9.137, 21.892], [5.429, 6.788, 18.519], [11.03, 0.389, 20.79], [7.215, 3.887, 22.317], [4.364, 5.637, 20.309], [8.364, 2.139, 21.888], [4.404, 7.387, 22.264], [5.78, 0.389, 20.793], [7.217, 0.39, 22.317], [1.964, 3.887, 22.323], [7.068, 5.706, 18.029], [8.362, 5.637, 21.894], [2.693, 7.136, 18.076], [3.248, 3.869, 15.558], [1.967, 0.389, 22.317], [1.964, 7.39, 22.327], [7.214, 7.389, 22.32], [4.455, 5.22, 16.473], [8.712, 0.25, 18.314], [3.714, 9.069, 14.002], [5.776, 3.888, 20.792], [9.616, 9.134, 20.309], [3.143, 3.37, 18.016], [10.952, 8.118, 18.151], [1.642, 2.14, 20.504], [5.777, 7.386, 20.793], [1.961, 2.019, 15.83], [1.198, 6.701, 16.566], [2.225, 9.239, 16.335], [9.928, 2.617, 17.113], [0.964, 0.355, 18.66], [9.812, 5.589, 16.842], [4.839, 6.656, 14.822], [1.713, 4.805, 16.377], [5.628, 9.265, 12.319], [5.563, 4.428, 12.68], [2.675, 6.966, 15.139], [10.251, 0.391, 13.162], [8.513, 6.85, 14.974]]}, "notes_on_the_results": {"known_limit": "Where our DFT code holds a lanthanide's 4f shell in the core, it uses pslibrary's PAW files with an added f projector. That projector was set by agreement with VASP, so a repeat in VASP isn't wholly independent. "}, "run_times": ["melt and quench of 2 cells with the learned potential PET-MAD, 64 runs (153 atoms): 1,889 to 3,567 s each on 4 vCPUs (AMD EPYC, Intel Xeon).", "r²SCAN relaxation in our DFT code, 128 runs (153 atoms): 100 to 646 s each on 16 vCPUs (AMD EPYC, Intel Xeon).", "HSE06 single point in our DFT code, 4 runs (153 atoms): 414 to 759 s each on 16 vCPUs (AMD EPYC)."]}